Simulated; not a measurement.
{"formula": "NaSr2AlP3", "space_group": "C2/m", "property": "phonon spectrum", "method": {"name": "harmonic phonons by finite displacements in r²SCAN", "program": "The DFT code for the forces and phonopy 4.13 for the interpolation, with our own scripts for the force constants and sums", "known_error": "In our tests of r²SCAN on insulators without moments, the highest optical frequency at Γ, without any longitudinal shift, was typically 1.3% from the measured one (91 crystals) and the entropy at 298 K 1.2% (62), with nine in ten within about 6 and 4%, but one soft polar mode was 30% too low."}, "notes": ["The force constants are from frozen waves at 6 distinct wavevectors, on a superlattice that is at least 16 Å across.", "The LO–TO splitting is from Born charges and ε∞ found by perturbation theory with r²SCAN.", "The sums over the modes are given whether or not the crystal survives to each temperature, and leave out anharmonicity and thermal expansion.", "An instability between the calculated wavevectors could be missed, as could a weak one to a uniform strain.", "The Debye temperature is that of a Debye spectrum with the same mean frequency, and can lie far from the usual one, which rests on the sound waves.", "The dispersion's lines are in the reciprocal axes of the conventional cell, and run from Γ up to the wave that doubles the primitive cell. A point with * is interpolated, which is least sure for the lowest branches, and can make a real mode imaginary. At ζ = 0 the longitudinal modes have their shift for that direction.", "Wavevectors q are in the reciprocal axes of the conventional cell."], "structure": {"cell": {"a": 13.441, "b": 9.062, "c": 11.541, "beta": 107}, "sites": [["Na", "4g", 0, 0.1967, 0], ["Na", "4i", 0.146, 0, 0.2347], ["Sr", "4e", 0.25, 0.25, 0], ["Sr", "4f", 0.25, 0.25, 0.5], ["Sr", "8j", 0.0297, 0.278, 0.6859], ["Al", "4i", 0.1973, 0, 0.7329], ["Al", "4i", 0.4094, 0, 0.8827], ["P", "4i", 0.0868, 0, 0.5123], ["P", "4i", 0.0896, 0, 0.8618], ["P", "4i", 0.4107, 0, 0.0942], ["P", "4i", 0.4126, 0, 0.4868], ["P", "8j", 0.1839, 0.2959, 0.2279]], "relaxed_in": "r²SCAN", "starting_structure": "a calculated one from the Materials Project"}, "values": {"has_imaginary_modes": false, "highest_frequency_cm-1": 446, "optical_frequencies_at_gamma_cm-1": [49, 63, 65, 65, 71, 72, 78, 84, 85, 90, 91, 92, 99, 101, 105, 108, 110, 112, 114, 114, 116, 120, 123, 123, 130, 130, 132, 135, 139, 148, 148, 149, 150, 155, 157, 162, 162, 163, 167, 169, 170, 180, 181, 182, 186, 190, 194, 197, 198, 198, 205, 207, 209, 226, 234, 238, 246, 248, 249, 251, 253, 268, 281, 281, 288, 312, 316, 326, 328, 335, 335, 355, 366, 388, 399, 400, 405, 418, 418, 430, 437], "frequencies_at_zone_boundary_cm-1": {"q = (0, 0, 1/2)": [39, 42, 46, 46, 66, 67, 74, 76, 76, 79, 82, 84, 85, 87, 91, 96, 100, 102, 102, 108, 109, 113, 115, 120, 121, 125, 126, 127, 131, 131, 133, 138, 141, 145, 148, 149, 152, 154, 161, 162, 167, 170, 172, 175, 176, 184, 184, 187, 189, 197, 198, 204, 205, 207, 211, 212, 229, 234, 236, 241, 248, 248, 249, 253, 276, 279, 283, 289, 316, 320, 326, 328, 339, 352, 356, 368, 387, 399, 403, 409, 415, 421, 435, 436], "q = (1/2, 1/2, 0)": [51, 53, 57, 60, 60, 69, 70, 77, 80, 82, 83, 88, 92, 93, 95, 98, 100, 101, 103, 109, 114, 115, 117, 118, 124, 124, 132, 133, 135, 137, 140, 143, 145, 150, 151, 153, 154, 157, 164, 164, 168, 173, 177, 184, 185, 187, 189, 193, 194, 197, 199, 203, 204, 206, 206, 212, 213, 223, 229, 234, 237, 238, 253, 260, 264, 265, 276, 292, 313, 323, 326, 328, 330, 343, 361, 372, 387, 398, 400, 406, 421, 430, 435, 438], "q = (1/2, 1/2, 1/2)": [54, 56, 57, 58, 68, 68, 75, 79, 79, 81, 86, 89, 90, 93, 93, 98, 101, 102, 104, 110, 114, 115, 116, 118, 120, 129, 131, 132, 136, 139, 140, 140, 142, 144, 147, 152, 155, 158, 161, 165, 170, 174, 183, 183, 184, 185, 191, 193, 196, 198, 198, 200, 202, 205, 209, 209, 215, 221, 226, 227, 235, 246, 260, 260, 261, 270, 275, 292, 312, 315, 326, 328, 336, 343, 364, 370, 387, 399, 402, 404, 421, 429, 434, 439], "q = (1, 0, 0)": [57, 60, 61, 67, 68, 68, 72, 74, 77, 78, 87, 88, 89, 92, 93, 101, 101, 102, 104, 107, 112, 114, 117, 118, 120, 123, 127, 128, 129, 134, 137, 141, 150, 152, 155, 156, 158, 158, 164, 164, 165, 166, 170, 174, 176, 180, 187, 195, 195, 195, 200, 201, 204, 204, 206, 216, 217, 224, 225, 239, 245, 252, 253, 257, 270, 280, 282, 285, 311, 311, 325, 327, 329, 340, 356, 359, 398, 402, 403, 412, 417, 419, 441, 446], "q = (1, 0, 1/2)": [60, 60, 61, 62, 65, 71, 72, 74, 80, 85, 87, 87, 91, 93, 100, 104, 104, 106, 106, 109, 109, 110, 112, 117, 118, 121, 128, 128, 130, 132, 134, 138, 141, 145, 151, 156, 159, 162, 164, 164, 165, 167, 170, 171, 174, 187, 187, 192, 195, 197, 200, 201, 201, 206, 213, 213, 220, 226, 235, 236, 240, 247, 251, 255, 276, 277, 282, 285, 308, 323, 326, 327, 327, 331, 352, 365, 398, 399, 405, 412, 418, 418, 440, 446]}, "dispersion_cm-1": {"(ζ, 0, 0)": {"ζ = 0": [0, 0, 0, 50, 63, 65, 65, 71, 72, 83, 84, 85, 90, 91, 92, 99, 101, 105, 109, 110, 112, 114, 115, 116, 123, 123, 128, 130, 131, 133, 135, 139, 148, 149, 149, 150, 155, 162, 162, 162, 167, 169, 170, 171, 180, 181, 182, 190, 194, 195, 198, 198, 200, 205, 207, 209, 226, 235, 238, 246, 247, 249, 251, 253, 270, 281, 281, 288, 315, 321, 326, 328, 335, 343, 355, 371, 388, 399, 405, 412, 418, 418, 436, 437], "ζ = 1/2*": [37, 39, 55, 63, 65, 66, 71, 72, 77, 79, 80, 83, 91, 93, 96, 98, 100, 103, 105, 108, 111, 114, 114, 116, 118, 123, 125, 131, 132, 133, 134, 141, 149, 149, 152, 153, 155, 158, 159, 164, 165, 167, 169, 180, 180, 183, 185, 190, 191, 196, 197, 200, 203, 205, 209, 210, 226, 233, 235, 241, 242, 246, 251, 256, 274, 280, 282, 284, 312, 321, 326, 327, 328, 344, 352, 368, 392, 399, 402, 417, 417, 420, 439, 440], "ζ = 1": [57, 60, 61, 67, 68, 68, 72, 74, 77, 78, 87, 88, 89, 92, 93, 101, 101, 102, 104, 107, 112, 114, 117, 118, 120, 123, 127, 128, 129, 134, 137, 141, 150, 152, 155, 156, 158, 158, 164, 164, 165, 166, 170, 174, 176, 180, 187, 195, 195, 195, 200, 201, 204, 204, 206, 216, 217, 224, 225, 239, 245, 252, 253, 257, 270, 280, 282, 285, 311, 311, 325, 327, 329, 340, 356, 359, 398, 402, 403, 412, 417, 419, 441, 446]}, "(0, ζ, 0)": {"ζ = 0": [0, 0, 0, 49, 63, 65, 65, 71, 72, 78, 84, 85, 91, 92, 93, 99, 102, 105, 108, 111, 112, 114, 115, 116, 120, 123, 123, 129, 130, 132, 135, 139, 147, 148, 149, 155, 157, 159, 162, 162, 163, 167, 169, 174, 180, 181, 182, 186, 190, 194, 197, 198, 205, 205, 207, 226, 232, 234, 246, 247, 247, 251, 253, 253, 268, 281, 285, 288, 312, 315, 326, 328, 335, 335, 355, 366, 388, 399, 400, 405, 418, 430, 434, 437], "ζ = 1/2*": [50, 52, 53, 57, 60, 66, 75, 81, 81, 84, 86, 87, 88, 93, 96, 98, 99, 104, 104, 106, 109, 116, 116, 117, 122, 126, 128, 134, 137, 141, 141, 142, 144, 149, 153, 155, 155, 157, 163, 165, 171, 171, 174, 183, 184, 187, 189, 191, 194, 199, 200, 201, 202, 205, 209, 210, 213, 226, 229, 229, 240, 247, 249, 261, 263, 268, 275, 292, 312, 315, 326, 328, 337, 340, 364, 365, 393, 400, 400, 405, 421, 424, 433, 442], "ζ = 1": [57, 60, 61, 67, 68, 68, 72, 74, 77, 78, 87, 88, 89, 92, 93, 101, 101, 102, 104, 107, 112, 114, 117, 118, 120, 123, 127, 128, 129, 134, 137, 141, 150, 152, 155, 156, 158, 158, 164, 164, 165, 166, 170, 174, 176, 180, 187, 195, 195, 195, 200, 201, 204, 204, 206, 216, 217, 224, 225, 239, 245, 252, 253, 257, 270, 280, 282, 285, 311, 311, 325, 327, 329, 340, 356, 359, 398, 402, 403, 412, 417, 419, 441, 446]}, "(0, 0, ζ)": {"ζ = 0": [0, 0, 0, 54, 63, 65, 66, 71, 72, 80, 84, 85, 90, 92, 93, 99, 101, 105, 110, 111, 112, 114, 115, 116, 122, 123, 123, 130, 130, 134, 135, 139, 148, 148, 149, 150, 156, 159, 162, 162, 167, 169, 169, 170, 180, 181, 184, 186, 190, 196, 198, 198, 205, 207, 207, 209, 226, 234, 238, 246, 247, 249, 253, 253, 273, 281, 281, 288, 315, 324, 326, 328, 335, 355, 355, 368, 388, 399, 405, 406, 418, 418, 434, 437], "ζ = 1/4*": [24, 24, 42, 53, 58, 61, 72, 72, 74, 76, 82, 85, 90, 91, 94, 99, 102, 104, 105, 108, 111, 113, 115, 120, 121, 124, 125, 128, 130, 133, 136, 136, 143, 147, 147, 152, 154, 156, 161, 162, 167, 170, 170, 174, 179, 181, 184, 187, 189, 197, 198, 200, 205, 207, 210, 210, 228, 234, 237, 244, 247, 249, 250, 253, 274, 280, 282, 288, 316, 322, 326, 328, 337, 353, 356, 368, 388, 399, 404, 408, 416, 420, 434, 436], "ζ = 1/2": [39, 42, 46, 46, 66, 67, 74, 76, 76, 79, 82, 84, 85, 87, 91, 96, 100, 102, 102, 108, 109, 113, 115, 120, 121, 125, 126, 127, 131, 131, 133, 138, 141, 145, 148, 149, 152, 154, 161, 162, 167, 170, 172, 175, 176, 184, 184, 187, 189, 197, 198, 204, 205, 207, 211, 212, 229, 234, 236, 241, 248, 248, 249, 253, 276, 279, 283, 289, 316, 320, 326, 328, 339, 352, 356, 368, 387, 399, 403, 409, 415, 421, 435, 436]}}, "density_of_states": {"bin_width_cm-1": 25, "percent_of_modes": [0, 1, 7, 11, 11, 10, 10, 10, 7, 6, 4, 3, 2, 5, 2, 3, 4, 3]}, "mean_frequency_cm-1": 196, "mean_frequency_by_element_cm-1": {"Na": 153, "Sr": 110, "Al": 297, "P": 233}, "debye_temperature_of_the_mean_frequency_K": 375, "widest_gap_cm-1": 15, "branch_groups": [{"branches": 68, "range_cm-1": [0, 293], "kinetic_energy_percent": {"P": 40, "Sr": 35, "Na": 17}}, {"branches": 8, "range_cm-1": [308, 376], "kinetic_energy_percent": {"P": 55, "Al": 42}}, {"branches": 8, "range_cm-1": [386, 446], "kinetic_energy_percent": {"P": 54, "Al": 45}}], "zero_point_energy_meV_per_atom": 36.4, "vibrational_free_energy_meV_per_atom": {"50 K": 36, "100 K": 32, "200 K": 15, "298 K": -13, "600 K": -139, "1000 K": -366}, "vibrational_entropy_J_per_K_mol_atoms": {"50 K": 3.1, "100 K": 10.3, "200 K": 22.6, "298 K": 31.3, "600 K": 47.9, "1000 K": 60.5}, "isochoric_heat_capacity_J_per_K_mol_atoms": {"50 K": 6.5, "100 K": 14.3, "200 K": 20.7, "298 K": 22.8, "600 K": 24.4, "1000 K": 24.7}, "isochoric_specific_heat_at_298_K_J_per_g_K": 0.502, "mean_on_site_force_constant_N_per_m": {"Na": 38, "Sr": 72, "Al": 159, "P": 116}, "rms_displacement_along_one_axis_at_298_K_Å": {"Na": 0.163, "Sr": 0.104, "Al": 0.089, "P": 0.096}, "rms_displacement_along_one_axis_at_0_K_Å": {"Na": 0.077, "Sr": 0.045, "Al": 0.052, "P": 0.054}, "rms_displacement_by_axis_at_298_K_Å": {"Na": {"a": 0.179, "b": 0.112, "c": 0.195}, "Sr": {"a": 0.107, "b": 0.109, "c": 0.095}, "Al": {"a": 0.088, "b": 0.087, "c": 0.094}, "P": {"a": 0.095, "b": 0.097, "c": 0.095}}}, "ground_state": {"method": "r²SCAN", "program": "dft", "energy_above_hull_meV_per_atom": 0, "magnetic_order": "none"}, "notes_on_the_results": {"notes": ["The optical frequencies at Γ are without the shift of the longitudinal modes, which takes none above the highest.", "The zone's boundary is listed only where a wave doubles the cell. The softest mode there has 72% of its kinetic energy on Sr, 16% on P and 11% on Na, and moves the atoms mostly along a. Na moves furthest.", "The remaining notes are on the crystal's structure and ground state.", "At its size, the gap in r²SCAN is typically 20 to 40% too narrow, by our tests, and can be under half the real one."]}, "run_times": {"this_property": ["r²SCAN single point, 218 runs: from 21 s (28 atoms, 120 k-points) to 4.9 min (56 atoms, 60 k-points) on 16 vCPUs, summing to 8.8 h.", "r²SCAN DFPT permittivity and Born charges with their ground state (28 atoms, 72 k-points, further k-points of its own for the field's response): 7.2 min on 16 vCPUs (Intel Xeon).", "phonopy, phonon spectrum and thermal properties from given force constants (28 atoms): 6 s on 4 vCPUs (AMD EPYC).", "phonopy, phonon density of states from given force constants (28 atoms): 3 s on 4 vCPUs (AMD EPYC).", "phonopy, phonon dispersion from given force constants (28 atoms): 2 s on 4 vCPUs (AMD EPYC).", "Together these used 143 vCPU-hours."]}}